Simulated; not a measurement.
{"property": "capture of carriers at a defect's level", "host": "α-quartz SiO₂", "formula": "SiO2", "space_group": "P3_221", "defect": "S on a site of O next to a vacancy of Si", "symbol": "S_O–v_Si", "level": "(0/-1)", "series": ["Capture at the levels of S_O–v_Si in α-quartz SiO₂", "Capture at the (0/-1) level of S_O in α-quartz SiO₂, alone and with a neighbouring defect", "Capture at the (0/-1) level of v_Si in α-quartz SiO₂, alone and with a neighbouring defect"], "method": "Every value is calculated by DFT, and not measured, in our plane-wave PAW DFT code. Each is under its method's name: the screened hybrid HSE06; DD-r²SCAN, which is r²SCAN with a share of 1/ε∞ = 0.417 of unscreened exact exchange; the middle-range hybrid HISS; or plain r²SCAN, whose gap is too narrow. The cell has 144 sites, on r²SCAN's lattice, with one mean-value k-point and smooth cutoffs centred on 510 eV (HSE06 and HISS) and 540 eV (DD-r²SCAN and r²SCAN). Each charge's start came from a search of many sites, shapes and spins in r²SCAN and HSE06, on an earlier build. HSE06 relaxed those starts. To find two states that a downhill path joins, one charge's structure is then given the other charge and relaxed. Each method relaxed both states at those spins, and followed each along the line through the minima, with closed shells kept unpolarised. Lower electronic states were searched for at both minima's structures, and not at the other points. The points take a looser SCF tolerance than the default, which moved a test's energy by under 0.2 meV. Where the carrier leaves its orbital on the defect, the difference of the two curves is extended as a straight line. Levels have Kumagai and Oba's correction (Phys. Rev. B 89, 195205), and count from that method's own band edges. The ions beyond the cell are added, as a second vibration that a point charge displaces, to the relaxation energies, Huang–Rhys factors, light, barriers and cross-sections. Cross-sections follow Alkauskas, Yan and Van de Walle (Phys. Rev. B 90, 075202), on each method's anharmonic curves. All take HSE06's electron–phonon coupling with the bands within 26 meV of the edge, uncorrected for the cell's charge, and a point charge's Sommerfeld factor at HSE06's harmonic mean mass. That analysis is by our own code. There is no spin–orbit coupling, dispersion term, vibrational entropy or narrowing of the gap by vibrations.", "lab_check": {"result": "This kind missed most of the marks that were set before it was compared with measurements. Only its levels passed. The figures are HSE06's, mostly for Si, Ge and GaN, and no gate oxide or silicon nitride was checked.", "levels": "Passed in HSE06 and DD-r²SCAN, and missed in the other two. 55 of 57 were found, and missed by 0.13 eV on average (10% of the gap), and by up to 0.67. DD-r²SCAN's missed by 0.13, HISS's by 0.18 and r²SCAN's by 0.28. Differences within a host missed by 0.14 eV, which is 90% of their mean size, though those over 0.2 eV had the right sign in 93% of pairs. The only three in oxides (Ga₂O₃ and ZnO) were all about 0.4 eV too shallow (34 to 71% of their depth). HSE06's gaps of GaN and AlN are 8% too narrow, and the other hybrids' 5 to 16% too wide. Oxides' gaps may be further off.", "relaxation_energies": "Missed. 20 were too large by 0.17 eV on average (53% of the measured mean), as an offset and not a factor, and the other hybrids' were larger still. In GaN about 0.07 eV of that comes from how the measured ones are defined. Changes within a host were good to 28%, and those over 0.1 eV had the right sign in 96% of pairs. Ten phonon energies were 37% too low, largely as they leave out the ions beyond the cell.", "light": "Missed. All 16 energies were too low, by 0.45 eV on average (17%; DD-r²SCAN's missed by 12% and HISS's by 11%) and by up to 1.3 in ZnO, though changes over 0.2 eV within a host all had the right sign. Ten widths in GaN were within 11% on average, but their order was unreliable.", "cross_sections": "Missed badly. 30 of 44 got a value. The 16 that release under three times their relaxation energy were off by a median factor of 10, and by up to 10⁵. The other 14 were off by a median factor of about 6,000, and by up to 10¹⁰ or more, nearly all too low, as were all 7 at attractive centres.", "barriers": "Missed. The cross-sections' own had a value for only 11, which missed by 0.02 eV on average, or as much as their size. Of the 16 classical barriers on the curves, 8 were under 0.1 eV, and the rest were 0.12 to 2.3 eV. So a high barrier or a small cross-section here doesn't show that the real capture is slow."}, "known_error": "A random sample, of 69 levels of 25 defects, was repeated in HSE06 in a cell about twice as large, at one k-point. In gaps over 2 eV the levels moved by 0.3% of the gap on average, the relaxation energies by 1.5% of their mean and the barriers by 5% of theirs. In narrower gaps those were 1.3%, 7% and 27%, the last mostly in a few cases. Cross-sections typically moved under twofold, but at worst by over 10⁵ (in Ge). By the later, fuller set of those repeats, about one in nine distances between the minima, and one in seven Huang–Rhys factors, moved by 10% or more. Searching 26 crossings in all coordinates changed their barriers by about 20% of their mean, and lowered 5 by over 0.1 eV. In a small cell, VASP's HSE06 repeated 172 sums of the two relaxation energies to 0.3% of their mean in the wider gaps, and to 0.5% in the narrower. In one more it ended in another electronic state, and was 55% higher. A barrier that rests on an extended curve is rough. Searching 61 defects again, with three times the random moves, found a lower state at 7 of their 183 stable charges (4%).", "definitions": "Q is the mass-weighted distance along the straight line from the higher charge's minimum (x = 0) to the lower's (x = 1). A charge's relaxation energy is its energy at the other's structure above its own minimum. Its phonon energy is from the cell's curvature along Q about that minimum, and its Huang–Rhys factor counts the phonons in its relaxation. A barrier on the curves is the least classical energy at which the two states meet, with the carrier at its band's edge. Tunnelling or a crossing off the line can make a real activation energy far lower, and a repulsive centre's field adds to it. Marcus's is (released − λ)²/4λ, for the mean relaxation energy λ, where the two are within twofold. A capture is inverted if it releases more than the final charge's relaxation energy. Light's energies are vertical ones, between the level and that band's edge. They're given where they lie in the gap and both charges keep the carrier on the defect, and don't show that it glows. A width is at half height, for a Gaussian. It takes one vibration along the line for all those in the cell, and so is narrower than they would give wherever soft and stiff ones both take part. A cross-section is for direct capture by many phonons alone, into one final structure, and is the coefficient over √(3kT/m), with the density-of-states mass. It leaves out capture through excited or hydrogen-like states, other vibrations, Auger capture and light, so a real one can be far larger. The carrier is taken to be in its band, though many oxides trap holes by themselves. A host's atom between the sites, with an empty site beside it, has sometimes just swung aside by about 1 Å, with its bonds whole. A small v is a vacancy.", "notes_with_values_in_HSE06_unless_they_name_another_method": ["Some of these results are doubtful; see the notes after them."], "band_gap_eV": {"HSE06": 7.82, "DD-r²SCAN": 10.58, "HISS": 8.97, "r²SCAN": 6.61}, "level_above_valence_band_eV": {"HSE06": 5.61, "DD-r²SCAN": 7.37, "HISS": 6.43, "r²SCAN": 4.54}, "distance_between_the_minima_u½Å": {"HSE06": 3.47, "DD-r²SCAN": 3.57, "HISS": 3.56, "r²SCAN": 3.56}, "longest_move_of_an_atom_Å": {"HSE06": 0.35, "DD-r²SCAN": 0.36, "HISS": 0.35, "r²SCAN": 0.37}, "part_of_each_relaxation_energy_from_ions_beyond_the_cell_eV": 0.33, "states": [{"charge": 0, "net_spin_μB": 0, "structure_in_HSE06": "One S lies between the sites, with 2 O at 1.60 Å and 1 Si at 2.49 Å. A 4-fold site of Si is empty, 1.35 Å from the S. A 2-fold site of O is empty, 1.26 Å from the S. The two empty sites are 1.62 Å apart. Of the host's other atoms, these have drawn together: O–Si from 3.53 to 1.78 Å.", "relaxation_energy_eV": {"HSE06": 2.87, "DD-r²SCAN": 3.19, "HISS": 3.16, "r²SCAN": 2.63}, "phonon_energy_meV": {"HSE06": 66, "DD-r²SCAN": 67, "HISS": 68, "r²SCAN": 64}, "Huang_Rhys_factor": {"HSE06": 41.0, "DD-r²SCAN": 45.0, "HISS": 44.0, "r²SCAN": 38.0}}, {"charge": -1, "net_spin_μB": 1, "structure_in_HSE06": "One O lies between the sites, with 2 Si at 1.61 to 1.80 Å. One S lies 0.99 Å from a 2-fold site of O, with 1 O at 1.63 Å and 1 Si at 2.26 Å. A 2-fold site of O is empty, 1.04 Å from the O and 2.97 Å from the S. A 4-fold site of Si is empty, 1.81 Å from the O and 1.48 Å from the S. The two empty sites are 1.61 Å apart. Those two atoms are 2.74 Å apart.", "relaxation_energy_eV": {"HSE06": 2.43, "DD-r²SCAN": 2.63, "HISS": 2.58, "r²SCAN": 2.39}, "phonon_energy_meV": {"HSE06": 35, "DD-r²SCAN": 36, "HISS": 35, "r²SCAN": 33}, "Huang_Rhys_factor": {"HSE06": 63.0, "DD-r²SCAN": 67.0, "HISS": 67.0, "r²SCAN": 65.0}}], "electron_capture": {"reaction": "S_O–v_Si(0) + e⁻ → S_O–v_Si(-1)", "centre": "neutral", "energy_released_eV": {"HSE06": 2.21, "DD-r²SCAN": 3.21, "HISS": 2.54, "r²SCAN": 2.06}, "barrier_rests_on_an_extended_curve_in": "r²SCAN", "barrier_on_the_curves_eV": {"HSE06": 0.01, "DD-r²SCAN": 0.08, "HISS": 0.0, "r²SCAN": 0.03}, "Marcus's_barrier_eV": {"HSE06": 0.02, "DD-r²SCAN": 0.01, "HISS": 0.01, "r²SCAN": 0.02}, "emitted_light_eV": {"DD-r²SCAN": 0.58}, "absorbed_light_that_frees_the_carrier_eV": {"HSE06": 5.08, "DD-r²SCAN": 6.39, "HISS": 5.7, "r²SCAN": 4.7}, "direct_multiphonon_cross_section_at_300_K_cm²": {"HSE06": 7.2e-15, "DD-r²SCAN": 2.2e-15, "HISS": 9.2e-15, "r²SCAN": 4e-15}, "its_range_among_the_hybrids_in_decades": 0.6, "in_HSE06": {"coupling_eV_per_u½Å": 0.024, "coupling_taken_at": "S_O–v_Si(-1)", "Sommerfeld_factor_at_300_K": 1.0, "coefficient_at_300_K_cm³_per_s": 1.2e-07, "cross_section_cm²": {"150 K": 1.1e-14, "450 K": 5.5e-15}, "its_activation_energy_near_300_K_eV": -0.02}}, "hole_capture": {"reaction": "S_O–v_Si(-1) + h⁺ → S_O–v_Si(0)", "centre": "attractive", "energy_released_eV": {"HSE06": 5.61, "DD-r²SCAN": 7.37, "HISS": 6.43, "r²SCAN": 4.54}, "barrier_on_the_curves_eV": {"DD-r²SCAN": "over 2.5"}, "Marcus's_barrier_eV": {"HSE06": 0.83, "DD-r²SCAN": 1.71, "HISS": 1.11, "r²SCAN": 0.41}, "emitted_light_eV": {"HSE06": 2.74, "DD-r²SCAN": 4.19, "HISS": 3.27, "r²SCAN": 1.91}, "its_width_at_0_K_eV": {"HSE06": 0.75, "DD-r²SCAN": 0.79, "HISS": 0.79, "r²SCAN": 0.68}, "absorbed_light_that_frees_the_carrier_eV": {"DD-r²SCAN": 10.0}, "doubts_on_the_cross_section": "An attractive centre often captures much faster through its hydrogen-like states.", "direct_multiphonon_cross_section_at_300_K_cm²": {"HSE06": 4.3e-23, "DD-r²SCAN": "under 1e-24", "HISS": "under 1e-24", "r²SCAN": 3.4e-19}, "in_HSE06": {"coupling_eV_per_u½Å": 0.0079, "coupling_taken_at": "S_O–v_Si(0)", "Sommerfeld_factor_at_300_K": 63.0, "coefficient_at_300_K_cm³_per_s": 2.4e-16, "cross_section_cm²": {"150 K": 6.7e-24, "450 K": 3.9e-22}, "its_activation_energy_near_300_K_eV": 0.11}}, "agreement_between_methods": {"the_level_lies": {"in the gap's upper half": "HSE06, DD-r²SCAN, HISS and r²SCAN"}, "the_lower_barrier_on_the_curves_is": {"the electron's": "HSE06, DD-r²SCAN, HISS and r²SCAN"}, "the_electron's_capture_is": {"not inverted": "HSE06, HISS and r²SCAN", "inverted": "DD-r²SCAN"}, "the_hole's_capture_is": {"inverted": "HSE06, DD-r²SCAN, HISS and r²SCAN"}, "range_of_λ_among_the_hybrids_as_percent_of_its_mean": 9}, "atoms_in_HSE06": {"orbital_that_takes_the_carrier": "By Löwdin's projections at x = 0.5 and one k-point, which can make like atoms differ, it has 56% on S1 (mostly p), 25% on O2 (mostly p) and 7% on O1 (mostly p), and 0% on the half of the atoms that is furthest from the defect.", "bonds_and_near_distances_that_change_most_Å_from_0_to_-1": ["O2–S1 1.603 → 2.225", "Si1–S1 2.490 → 2.261", "O2–O1 2.501 → 2.699", "O3–O2 2.831 → 2.967", "Si2–O2 1.689 → 1.580", "O4–Si1 1.785 → 1.835", "Si2–O6 1.602 → 1.646", "O3–S1 2.704 → 2.745", "O5–Si2 1.601 → 1.639"], "shortest_distances_between_a_vacancy's_neighbours_Å": ["O–S 1.60 → 1.63 (2.62 in the perfect crystal)", "O–S 1.60 → 2.22 (2.64 in the perfect crystal)", "O–O 2.50 → 2.70 (2.65 in the perfect crystal)", "O–S 2.70 → 2.74 (2.65 in the perfect crystal)", "O–O 2.80 → 2.79 (2.62 in the perfect crystal)", "O–O 2.83 → 2.97 (2.62 in the perfect crystal)"], "columns": "atom | place at x = 0, in Å from the defect's middle | move to x = 1, in Å | moments at x = 0 and 1, in μB | Bader charges likewise", "nearest_atoms": ["S1 | 0.28 -0.63 0.03 | -0.16 0.08 0.30 | 0.00 0.52 | 1.30 0.43", "Si1 | -1.77 0.70 0.55 | 0.03 0.01 0.05 | 0.00 0.03 | 3.24 3.25", "O3 | -0.94 1.68 -0.68 | -0.02 0.12 0.09 | 0.00 0.00 | -1.65 -1.64", "O4 | -2.23 -0.69 1.57 | -0.11 -0.01 0.04 | 0.00 0.01 | -1.65 -1.65", "Si2 | 1.43 -1.69 -2.41 | -0.06 0.09 -0.04 | 0.00 0.02 | 3.34 3.32", "O5 | 2.38 -2.31 -1.28 | -0.05 0.05 -0.02 | 0.00 0.00 | -1.67 -1.68", "O6 | 2.30 -0.94 -3.53 | 0.09 -0.12 -0.10 | 0.00 0.01 | -1.67 -1.67"]}, "curves_in_HSE06": {"columns": "x | Q in u½Å | the cell's energy in eV above its own minimum, of S_O–v_Si(0) | of S_O–v_Si(-1). Brackets mark a point that the curve leaves out, as one charge's electrons are changing their state there or before it, and a dash one that wasn't obtained.", "points": ["-0.49 | -1.70 | 2.663 | –", "-0.39 | -1.35 | 1.450 | –", "-0.28 | -0.96 | 0.632 | –", "-0.19 | -0.64 | 0.256 | (2.869)", "0.00 | 0.00 | 0.000 | 2.101", "0.25 | 0.87 | 0.288 | 1.159", "0.50 | 1.73 | 0.920 | 0.491", "0.75 | 2.60 | 1.698 | 0.115", "1.00 | 3.47 | 2.539 | 0.000", "1.27 | 4.41 | 3.483 | 0.119", "1.62 | 5.61 | 4.719 | 0.572", "1.99 | 6.90 | 6.082 | 1.378", "2.39 | 8.30 | (7.635) | 2.586"]}, "host_crystal": {"primitive_cell_Å": ["4.9192 0.0000 0.0000", "-2.4596 4.2602 0.0000", "0.0000 0.0000 5.4160"], "supercell_matrix": [[-2, 1, 0], [-2, -3, 0], [2, 1, 2]], "nearest_image_Å": 13, "means_over_directions_in_r²SCAN": {"optical_permittivity": 2.4, "static_permittivity": 4.5, "mean_longitudinal_optical_phonon_meV": 124}, "masses_of_one_band_and_valley_in_HSE06": {"electron": {"density_of_states": 0.49, "harmonic_mean": 0.49}, "hole": {"density_of_states": 4.2, "harmonic_mean": 3.0}}}, "notes_on_the_results": {"notes_with_values_in_HSE06_unless_they_name_another_method": ["In S_O–v_Si(0), S has left its site.", "At the other charge's structure S_O–v_Si(0) has a lower electronic state than the one whose values are given: by 0.07 eV in DD-r²SCAN (net spin 0 μB).", "S_O–v_Si(-1) is never the lowest charge (a negative U), by at least 0.18 eV: 0 and -2 are equal at 5.43 eV from the valence band's edge.", "In r²SCAN the carrier changes its orbital on the defect between the minima. The curves keep to one orbital, so barriers beyond that change are less sure.", "A level that involves a strongly relaxed state can depend on the cell. "]}, "run_times": ["HSE06 relaxation and search for lower electronic states in our DFT code, 3 runs (143 atoms): 17 to 32 s each on one H100.", "HSE06 in our DFT code: both charges' relaxations, the points of both curves, and the searches for lower electronic states (143 atoms): 124 s on one H100.", "HSE06 relaxation of the perfect supercell, and band edges in the primitive cell, in our DFT code (144 atoms): 15 s on one H200.", "HSE06 electron–phonon couplings with the band edges in our DFT code (143 atoms): 108 s on one H100.", "DD-r²SCAN in our DFT code: both charges' relaxations, the points of both curves, and the searches for lower electronic states (143 atoms): 209 s on one H100.", "DD-r²SCAN relaxation of the perfect supercell, and band edges in the primitive cell, in our DFT code (144 atoms): 14 s on one H200.", "HISS in our DFT code: both charges' relaxations, the points of both curves, and the searches for lower electronic states (143 atoms): 274 s on one H100.", "HISS relaxation of the perfect supercell, and band edges in the primitive cell, in our DFT code (144 atoms): 24 s on one H200.", "r²SCAN in our DFT code: both charges' relaxations, the points of both curves, and the searches for lower electronic states (143 atoms): 520 s on 32 vCPUs (Intel Xeon 6975P-C).", "r²SCAN relaxation of the perfect supercell, and band edges in the primitive cell, in our DFT code (144 atoms): 10 s on 32 vCPUs (AMD EPYC)."]}